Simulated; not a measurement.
{"formula": "Mg4In3Bi2", "space_group": "P-1", "property": "electric field gradients and quadrupole couplings", "method": {"name": "r²SCAN+rVV10", "program": "dft", "known_error": "In our tests on 74 crystals, 83 quadrupole couplings of various elements lay typically 10% from the measured ones, and within 25% four times in five, though small ones can be far off."}, "notes": ["The gradients are for atoms at rest. Vzz is the tensor's principal value of largest size. A coupling is the size of eQVzz/h, for the isotope's tabulated quadrupole moment Q (Stone, IAEA, INDC(NDS)-0833, 2021, and for Bi arXiv:2503.19488). A site's number counts its element's sites in the structure's order. The gradients are calculated with harder PAW data than usual, which can change the gradients at elements other than Bi by about a tenth.", "Spin–orbit coupling is left out, which can move the gradients at and beside In and Bi. In our tests it moved some heavy elements' by next to nothing, and Bi's in Bi₂Se₃ by over half.", "The remaining notes are on the crystal's structure and ground state.", "The crystal's structure is within 0.1 Å of space group C2/m."], "caution": "Some of these results are doubtful; see the notes after them.", "structure": {"cell": {"a": 4.566, "b": 5.448, "c": 10.06, "alpha": 80.71, "beta": 89.79, "gamma": 65.2}, "sites": [["Mg", "2i", 0.0079, 0.9844, 0.3366], ["Mg", "2i", 0.3441, 0.3118, 0.1154], ["In", "1a", 0, 0, 0], ["In", "2i", 0.3365, 0.3257, 0.4475], ["Bi", "2i", 0.326, 0.3498, 0.7956]], "relaxed_in": "r²SCAN+rVV10", "starting_structure": "a calculated one from the Alexandria database"}, "values": {"sites": {"Mg1": {"Vzz_1e21_V_per_m2": 0.22, "asymmetry": 0.92, "isotope": "25Mg", "quadrupole_coupling_size_MHz": 1.04, "highest_NQR_line_MHz": 0.278}, "Mg2": {"Vzz_1e21_V_per_m2": 0.4, "asymmetry": 0.89, "isotope": "25Mg", "quadrupole_coupling_size_MHz": 1.9, "highest_NQR_line_MHz": 0.513}, "In1": {"Vzz_1e21_V_per_m2": -9.54, "asymmetry": 0.76, "isotope": "115In", "quadrupole_coupling_size_MHz": 178, "highest_NQR_line_MHz": 28.2}, "In2": {"Vzz_1e21_V_per_m2": 8.57, "asymmetry": 0.43, "isotope": "115In", "quadrupole_coupling_size_MHz": 160, "highest_NQR_line_MHz": 26.3}, "Bi": {"Vzz_1e21_V_per_m2": 17.0, "asymmetry": 0.38, "Vzz_axis": "at 81° to its shortest bond (to Mg)", "isotope": "209Bi", "quadrupole_coupling_size_MHz": 173, "highest_NQR_line_MHz": 28.5}}}, "ground_state": {"method": "r²SCAN+rVV10", "program": "dft", "energy_above_hull_meV_per_atom": 127, "magnetic_order": "none"}, "notes_on_the_results": {"notes": ["By Löwdin's projections, Bi's p orbital along the axis of Vzz holds 1.20 electrons, and the two across it 1.35 each on average. These counts move charge from anions to cations, so they compare only between sites with like neighbours, and to about 0.03 electron. In our tests an imbalance of under 0.2 electron followed the gradient poorly.", "At Mg1, Mg2, In1 and In2, a coarser mesh of k-points may change the gradient by up to a quarter, or by 0.04 × 10²¹ V/m² where it is small.", "Where the asymmetry is near 1, Vzz's sign and axis say little."]}, "run_times": {"this_property": ["r²SCAN+rVV10 single point with electric field gradients, 2 runs (9 atoms, 800 eV cutoff): 75 s (900 k-points) and 2.6 min (1,890 k-points) on 16 vCPUs (AMD EPYC).", "r²SCAN+rVV10 single point (9 atoms, 432 k-points): 25 s on 16 vCPUs (AMD EPYC).", "Together these used 68 vCPU-minutes."]}}